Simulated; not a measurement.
{"formula": "Fe6Ni5Cu", "space_group": "Cmmm", "property": "magnetocrystalline anisotropy and orbital moments", "method": {"name": "r²SCAN with spin–orbit coupling, in the projected form, by second variation, summed by tetrahedra, without the spins' canting", "program": "dft", "known_error": "On 20 ferromagnetic metals in our tests, given their measured structures and orders, it had the measured easy direction for 16 and the anisotropy constant within a factor of two for 10, but another order can reverse its sign. r²SCAN has no unique form for spins that can tilt. On 60 random magnets with small cells, in the DFT code but with smearing, older PAW data and coarser k-meshes, the spin–orbit part in its multicollinear form, which we trust less, differed from the projected form's by a median of 21%, and had the other sign for 6."}, "notes": ["The anisotropy field is 2K/M, the magnetic hardness is √(K/μ₀M²), and the bound on the energy product is for a coercivity as large as that field.", "The anisotropy is for 0 K, and includes the dipolar energy. We haven't tested the orbital moments against measurements.", "An element's sites are numbered as they come in the structure.", "The remaining notes are on the crystal's structure and ground state.", "r²SCAN puts the magnetic metals Cr, Fe and Co too low in energy beside many of their compounds, so one that has been made can seem unstable, most of all where that element is among its competing phases.", "r²SCAN can give a metal moments that are too large, or that the real one lacks, and can choose the wrong order."], "structure": {"cell": {"a": 3.544, "b": 10.619, "c": 7.182}, "sites": [["Fe", "4k", 0, 0, 0.2456], ["Fe", "8n", 0, 0.3323, 0.2473], ["Ni", "2b", 0.5, 0, 0], ["Ni", "4i", 0, 0.1665, 0], ["Ni", "4j", 0, 0.1663, 0.5], ["Cu", "2c", 0.5, 0, 0.5]], "relaxed_in": "r²SCAN", "starting_structure": "a calculated one from the Alexandria database"}, "values": {"anisotropy_constant_MJ_per_m3": 0.45, "anisotropy_energy_meV_per_magnetic_atom": 0.034, "easy_axis": "c", "hard_axis": "b", "direction_is_clear_of_the_k_point_error": true, "anisotropy_field_T": 0.63, "magnetic_hardness_parameter": 0.42, "bound_on_the_energy_product_kJ_per_m3": 581, "spin_magnetisation_T": 1.79, "orbital_moments_μB": {"spins along c": {"Fe1": 0.053, "Fe2": 0.053, "Ni1": 0.041, "Ni2": 0.04, "Ni3": 0.05, "Cu": 0.01}, "spins along a": {"Fe1": 0.051, "Fe2": 0.048, "Ni1": 0.047, "Ni2": 0.043, "Ni3": 0.048, "Cu": 0.01}}}, "ground_state": {"method": "r²SCAN", "program": "dft", "energy_above_hull_meV_per_atom": 23, "magnetic_order": "ferromagnetic"}, "notes_on_the_results": {"notes": ["Spin–orbit coupling is added to the collinear state by second variation. In r²SCAN the spin moments within atomic spheres are Fe1 2.96, Fe2 2.95, Ni1 0.81, Ni2 0.77, Ni3 0.81, Cu 0.12 μB. The magnetic atoms are taken to be those of Fe1, Fe2, Ni1, Ni2 and Ni3.", "The easiest direction is c. Spins along a cost 0.0344 meV per magnetic atom more, and along b, the hardest, 0.0408. The barrier between the first two is K = 0.45 MJ/m³, to within about 0.03 from the k-points and how they are summed.", "In meV per magnetic atom, the energy along a less that along c is made of +0.061 from spin–orbit coupling in second variation with smearing, −0.004 from removing the smearing and −0.022 from the dipolar fields between the atoms (without a sample's shape). Half the change in each element's spin–orbit energy is Fe +0.080, Ni −0.017, Cu −0.003. That splits what two elements cause together equally between them, and would add up to the first part if second order were exact.", "Orbital moments are means over a site's atoms, projected on orthogonalised (Löwdin) atomic orbitals, in second variation, and positive where parallel to the atom's spin.", "The dipolar part is summed over the spin density of the run without spin–orbit coupling. It leaves out each atom's field on itself, taking an atom to be all the points that lie nearest to it.", "In its projected form, r²SCAN sees the spin density only along the direction that is being tested, so a tilt of the spins away from that direction has no exchange field. Symmetry lets the spins cant when they lie along some of these directions. The projected form leaves out the energy of that canting, which can exceed the whole anisotropy, and reverse its sign.", "The finest k-mesh has 2,592 points. The directions' energies are summed on it by tetrahedra, which have no smearing but converge more slowly with the k-mesh. The density, the spin and orbital moments and the elements' shares have a Gaussian smearing of 0.1 eV. The PAW data and the cutoff, of 561 eV, are the defaults of the DFT code."]}, "run_times": {"this_property": ["r²SCAN single point (12 atoms, 324 k-points, spin-polarised): 39 s on 8 vCPUs (Intel Xeon).", "NumPy and SciPy, dipolar sum over the spin density: 6 s on 8 vCPUs (Intel Xeon).", "r²SCAN single point with force-theorem magnetic anisotropy, continued from the converged state (12 atoms, 324 k-points, 2,592-point k-mesh for the non-self-consistent bands, spin-polarised): 8.6 min on 8 vCPUs (Intel Xeon).", "Together these used 75 vCPU-minutes."]}}